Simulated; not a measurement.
{"formula": "Cu6AlGe", "space_group": "Pmm2", "property": "electric field gradients and quadrupole couplings", "method": {"name": "r²SCAN", "program": "dft", "known_error": "In our tests on 74 crystals, 83 quadrupole couplings of various elements lay typically 10% from the measured ones, and within 25% four times in five, though small ones can be far off."}, "notes": ["The gradients are for atoms at rest. Vzz is the tensor's principal value of largest size. A coupling is the size of eQVzz/h, for the isotope's tabulated quadrupole moment Q (Stone, IAEA, INDC(NDS)-0833, 2021). A site's number counts its element's sites in the structure's order."], "caution": "Some of these results are doubtful; see the notes after them.", "structure": {"cell": {"a": 4.172, "b": 5.197, "c": 4.504}, "sites": [["Cu", "1a", 0, 0, 0], ["Cu", "1d", 0.5, 0.5, 0.3328], ["Cu", "2g", 0, 0.2498, 0.5008], ["Cu", "2h", 0.5, 0.2521, 0.8309], ["Al", "1b", 0, 0.5, 0.9916], ["Ge", "1c", 0.5, 0, 0.3317]], "relaxed_in": "r²SCAN", "starting_structure": "a calculated one from the Open Quantum Materials Database"}, "values": {"sites": {"Cu1": {"Vzz_1e21_V_per_m2": -1.29, "asymmetry": 0.63, "Vzz_axis": "along c", "isotope": "63Cu", "quadrupole_coupling_size_MHz": 6.85, "highest_NQR_line_MHz": 3.65}, "Cu2": {"Vzz_1e21_V_per_m2": 1.58, "asymmetry": 0.91, "Vzz_axis": "along b (towards a neighbouring Ge)", "isotope": "63Cu", "quadrupole_coupling_size_MHz": 8.39, "highest_NQR_line_MHz": 4.74}, "Cu3": {"Vzz_1e21_V_per_m2": -1.18, "asymmetry": 0.2, "Vzz_axis": "at 70° to its shortest bond (to Cu)", "isotope": "63Cu", "quadrupole_coupling_size_MHz": 6.29, "highest_NQR_line_MHz": 3.17}, "Cu4": {"Vzz_1e21_V_per_m2": 0.81, "asymmetry": 0.18, "Vzz_axis": "at 65° to its shortest bond (to Al)", "isotope": "63Cu", "quadrupole_coupling_size_MHz": 4.33, "highest_NQR_line_MHz": 2.18}, "Al": {"Vzz_1e21_V_per_m2": 0.31, "asymmetry": 0.06, "isotope": "27Al", "quadrupole_coupling_size_MHz": 1.1, "highest_NQR_line_MHz": 0.33}, "Ge": {"Vzz_1e21_V_per_m2": -2.31, "asymmetry": 0.04, "isotope": "73Ge", "quadrupole_coupling_size_MHz": 11.0, "highest_NQR_line_MHz": 1.83}}}, "ground_state": {"method": "r²SCAN", "program": "dft", "energy_above_hull_meV_per_atom": 16, "magnetic_order": "none"}, "notes_on_the_results": {"notes": ["At Cu1, a coarser mesh of k-points changes the gradient by 6%.", "At Cu3, a coarser mesh of k-points changes the gradient by 7%.", "By Löwdin's projections, Cu1's d orbitals hold 9.75 electrons, and dxy + dx²−y² − (dxz + dyz)/2 − dz² is −0.02, with z along the axis of Vzz; Cu2's d orbitals hold 9.75 electrons, and dxy + dx²−y² − (dxz + dyz)/2 − dz² is +0.02, with z along the axis of Vzz; Cu3's d orbitals hold 9.75 electrons, and dxy + dx²−y² − (dxz + dyz)/2 − dz² is −0.02, with z along the axis of Vzz. These counts move charge from anions to cations, so they compare only between sites with like neighbours, and to about 0.03 electron. A positive imbalance makes Vzz more positive, but uneven p orbitals, which aren't counted, often outweigh it.", "At Al and Ge, a coarser mesh of k-points may change the gradient by up to a quarter, or by 0.04 × 10²¹ V/m² where it is small.", "Where the asymmetry is near 1, Vzz's sign and axis say little."]}, "run_times": {"this_property": ["r²SCAN single point with electric field gradients, 2 runs (8 atoms): 25 s (1,872 k-points) and 47 s (4,004 k-points) on 16 vCPUs (AMD EPYC).", "r²SCAN single point (8 atoms, 882 k-points): 46 s on 4 vCPUs (AMD EPYC).", "Together these used 22 vCPU-minutes."]}}